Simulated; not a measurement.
{"formula": "Ti4InC3", "space_group": "P6_3/mmc", "property": "plasma frequency and Fermi velocity", "method": {"name": "r²SCAN", "program": "The DFT code and BoltzTraP2 26.3.1", "known_error": "In our tests on 28 metals, its plasma frequencies missed the measured ones by 13% in the median and were mostly too high, most of all in the magnets Fe and FeSn, at 1.7 and 2.6 times the measured."}, "notes": ["BoltzTraP2 interpolated the bands from 1550 irreducible k-points. The sums over the Fermi surface are at 300 K, without spin–orbit coupling. The plasma frequency is Drude's, unscreened. All electrons are taken to have one mean free path λ, which isn't calculated. Correlations that make electrons heavier are left out."], "values": {"plasma_frequency_eV": 2.96, "rms_fermi_velocity_1e5_m_per_s": 4.0, "resistivity_times_mean_free_path_1e-16_ohm_m2": 23.0, "lowest_plasma_frequency_eV": 1.75, "highest_plasma_frequency_eV": 3.41, "resistivity_times_mean_free_path_along_best_axis_1e-16_ohm_m2": 17.7, "resistivity_times_mean_free_path_along_worst_axis_1e-16_ohm_m2": 57.6}, "structure": {"cell": {"a": 3.11, "c": 24.022}, "sites": [["Ti", "4e", 0, 0, 0.1484], ["Ti", "4f", "1/3", "2/3", 0.0494], ["In", "2c", "1/3", "2/3", 0.25], ["C", "2a", 0, 0, 0], ["C", "4f", "1/3", "2/3", 0.6058]], "relaxed_in": "r²SCAN", "starting_structure": "a calculated one from the Open Quantum Materials Database"}, "ground_state": {"method": "r²SCAN", "program": "dft", "energy_above_hull_meV_per_atom": 1, "magnetic_order": "none"}, "notes_on_the_results": {"notes": ["The plasma frequency is 3.41 eV in the ab plane and 1.75 along c, with a root mean square of 2.96. On their own k-mesh, these sums have 0.26 states per eV and atom at the Fermi level.", "The resistivity times λ is 17.7 × 10⁻¹⁶ Ω m² in the ab plane and 57.6 along c, with a harmonic mean of 23.0."]}, "run_times": {"this_property": ["r²SCAN single point with band energies, 10 runs (16 atoms, 338 k-points): from 10 s (bands at 54 k-points) to 25 s (bands at 775 k-points) on 16 vCPUs (AMD EPYC), summing to 3.4 min.", "BoltzTraP2, band interpolation and Boltzmann transport, 5 runs (16 atoms, 6 bands): from 4 s (54 irreducible k-points) to 21 s (1,550 irreducible k-points) on 4 vCPUs (AMD EPYC), summing to 41 s.", "Together these used 57 vCPU-minutes."]}}